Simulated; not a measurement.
{"formula": "Mg2In2Ga15", "space_group": "R-3m", "property": "electric field gradients and quadrupole couplings", "method": {"name": "r²SCAN", "program": "dft", "known_error": "In our tests on 74 crystals, 83 quadrupole couplings of various elements lay typically 10% from the measured ones, and within 25% four times in five, though small ones can be far off."}, "notes": ["The gradients are for atoms at rest. Vzz is the tensor's principal value of largest size. A coupling is the size of eQVzz/h, for the isotope's tabulated quadrupole moment Q (Stone, IAEA, INDC(NDS)-0833, 2021). A site's number counts its element's sites in the structure's order.", "Spin–orbit coupling is left out, which can move the gradients at and beside In. In our tests it moved some heavy elements' by next to nothing, and Bi's in Bi₂Se₃ by over half."], "caution": "Some of these results are doubtful; see the notes after them.", "structure": {"cell": {"a": 9.28, "c": 15.177}, "sites": [["Mg", "6c", 0, 0, 0.1089], ["In", "6c", 0, 0, 0.391], ["Ga", "9d", 0.5, 0, 0.5], ["Ga", "18f", 0.2776, 0, 0], ["Ga", "18h", 0.1738, 0.8262, 0.4456]], "relaxed_in": "r²SCAN", "starting_structure": "a calculated one from the Alexandria database"}, "values": {"sites": {"Mg": {"Vzz_1e21_V_per_m2": 0.68, "asymmetry": 0.0, "isotope": "25Mg", "quadrupole_coupling_size_MHz": 3.28, "highest_NQR_line_MHz": 0.985}, "In": {"Vzz_1e21_V_per_m2": 4.03, "asymmetry": 0.0, "isotope": "115In", "quadrupole_coupling_size_MHz": 75.2, "highest_NQR_line_MHz": 12.5}, "Ga1": {"Vzz_1e21_V_per_m2": -4.99, "asymmetry": 0.5, "Vzz_axis": "towards a neighbouring Mg", "isotope": "69Ga", "quadrupole_coupling_size_MHz": 20.6, "highest_NQR_line_MHz": 10.7}, "Ga2": {"Vzz_1e21_V_per_m2": 4.91, "asymmetry": 0.05, "Vzz_axis": "along c", "isotope": "69Ga", "quadrupole_coupling_size_MHz": 20.3, "highest_NQR_line_MHz": 10.2}, "Ga3": {"Vzz_1e21_V_per_m2": 6.46, "asymmetry": 0.46, "Vzz_axis": "at 60° to its shortest bond (to Ga)", "isotope": "69Ga", "quadrupole_coupling_size_MHz": 26.7, "highest_NQR_line_MHz": 13.8}}}, "ground_state": {"method": "r²SCAN", "program": "dft", "energy_above_hull_meV_per_atom": 118, "magnetic_order": "none"}, "notes_on_the_results": {"notes": ["At Ga1, a coarser mesh of k-points changes the gradient by 6%.", "By Löwdin's projections, Ga1's p orbital along the axis of Vzz holds 0.90 electrons, and the two across it 0.64 each on average; Ga2's p orbital along the axis of Vzz holds 0.63 electrons, and the two across it 0.74 each on average; Ga3's p orbital along the axis of Vzz holds 0.52 electrons, and the two across it 0.68 each on average. These counts move charge from anions to cations, so they compare only between sites with like neighbours, and to about 0.03 electron. In our tests such counts followed large changes of a gradient, but not always those of about 10%.", "At Mg and In, a coarser mesh of k-points may change the gradient by up to a quarter, or by 0.04 × 10²¹ V/m² where it is small.", "The remaining notes are on the crystal's structure and ground state.", "The crystal's relaxation moved far from the starting structure."]}, "run_times": {"this_property": ["r²SCAN single point with electric field gradients, 2 runs (19 atoms): 11 s (7×7×7 k-mesh) and 20 s (9×9×9 k-mesh) on 16 vCPUs (AMD EPYC).", "r²SCAN single point (19 atoms, 7×7×7 k-mesh): 20 s on 16 vCPUs (AMD EPYC).", "Together these used 14 vCPU-minutes."]}}